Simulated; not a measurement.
{"step": "SiClOC(CH3)(CHC(CH3)(O))* → SiOC(CH3)(CHC(CH3)(O))* + Cl*", "face": "CsCl-type RuSi(110)", "about": "Part of a network of reactions for the thermal atomic layer deposition of RuSi on itself. The slab was cut from the crystal at rev-vdW-DF2's lattice (a = 2.931 Å), and is 6.3 Å thick, with its lowest 50% of atoms held and Ru and Si outermost. In rev-vdW-DF2 it had the lowest surface energy of 8 endings of 5 low-index faces that aren't polar, each in its smallest cell, at chemical potentials midway between those of the film's equilibria with its two neighbouring solids. In rev-vdW-DF2's tests of this slab with Cl, CO and an adatom, a finer k-mesh than the energies' moved an energy of adsorption by up to 0.03 eV (1.5%), a wider cell (where the site was the same) by 0.02 eV (1.1%), and more held layers by 0.04 eV (2.2%), where the percentages are of those energies' mean size. The film is taken to be this form of the crystal, though it may grow in another, or be amorphous.", "method": "Plane-wave PAW DFT in our DFT code. rev-vdW-DF2 made the structures and vibrations, from starts that learned potentials proposed, and r²SCAN+rVV10, optB88-vdW and RPBE are single points on those structures. optB88-vdW is close kin to rev-vdW-DF2, so their agreement shows little, and RPBE has no dispersion, so it binds large fragments too weakly. A star marks what is adsorbed. Each fragment is alone in its cell on a clean face, where a film that grows is crowded and rough. Energies are electronic, with no zero-point energy unless they say so. The slab is Ru32Si32, with its lowest 32 atoms held, in a cell of 0.97 nm² by 25 Å, with a dipole correction. Its k-mesh is 2×2 shifted for structures and 3×3 for energies, which are extrapolated from a Gaussian smearing of 0.2 eV. Each energy had a search for lower electronic states. rev-vdW-DF2's also tested for a magnet, and the other methods have spin only where it found one. Wavenumbers are with the slab held still, so by the reduced mass the stretch of a bond to one of its atoms is too low, by up to about half where that atom is much the lighter. Reactants and products are each at their lowest found, and apart, from runs that aren't among those timed here. Atoms count as bonded within 1.22 times the sum of their covalent radii plus 0.1 Å, and hollows of different stacking aren't told apart.", "search": "The learned potential PET-MAD began 18 scans and 40 guesses with the bonds half made, and refined the lowest, which it also tried at 24 other places. Another learned potential climbed from 32 copies of the lowest tops. DFT tried 4 of the lowest paths, and a lower one may exist. Moves between sites and conformers are taken to be faster than the step. One calculator jumped between all these structures, which is the likely cause of any warning on its trajectory's energy.", "known_errors": ["Against 15 barriers of small molecules on Ru, Rh, Ir and NiAl, derived from measurements (three are those of functionals that match molecular beams, one of them RPBE), the mean absolute error was 0.41 eV (46% of the mean size) in rev-vdW-DF2, 0.50 (55%) in r²SCAN+rVV10, 0.35 (39%) in optB88-vdW and 0.16 (18%) in RPBE. On average rev-vdW-DF2 put the 7 from the gas 0.56 eV (77%) too low, the 5 splittings on the surface 0.29 eV (31%) too low and the 3 recombinations 0.28 eV (22%) too high. In rev-vdW-DF2, 29 differences between them of over 0.2 eV (0.87 on average) were 58% off, and 86% had the right sign. So rev-vdW-DF2 missed our pass mark (0.2 eV and 25%, with differences under 50% off and 85% right in sign). RPBE met it. Trends between faces are barely tested. No measured case had a halogen, a precursor or a large ligand, or was on Mo or a silicide.", "A random 162 steps were searched again on PET-MAD alone, about three times as hard and from another seed. In rev-vdW-DF2 its top was over 0.1 eV lower (about 14% of a typical barrier) in 24, and that much higher in 11. Only 10 of the lower ones were converged saddles that lead to the products, and those were at most 0.5 eV lower.", "As a test of the program alone, VASP made r²SCAN+rVV10 single points on the same structures for 1099 steps of smaller fragments without spin. Its barriers differed from our DFT code's by a mean 0.004 eV (0.6% of their mean size), and by at most 0.03."], "outcome": "The top is a saddle that was converged on DFT's forces, with a negative curvature along its mode. DFT relaxations from its two sides gave the structures before and after it. Those could stop at 0.05 eV/Å, so either may be a shelf and no true minimum.", "top_above_the_reactants_eV": {"rev-vdW-DF2": 0.98, "r²SCAN+rVV10": 0.96, "optB88-vdW": 0.96, "RPBE": 0.61, "range": "0.37 eV, 42% of their mean size (0.02 eV without RPBE)"}, "reaction_energy_eV": {"rev-vdW-DF2": 0.87, "r²SCAN+rVV10": 0.79, "optB88-vdW": 0.89, "RPBE": 0.42, "range": "0.47 eV, 63% of their mean size (0.10 eV without RPBE)", "signs": "agree"}, "rates": {"about": "By transition-state theory, at kT/h over the highest in free energy of the top and the two sides, with no tunnelling, diffusion or count of equivalent paths. Where two fragments meet, a constant is per site, and is to be multiplied by both coverages. The adsorbate's atoms vibrate harmonically on a rigid slab, with imaginary modes and those under 50 cm⁻¹ raised to that, which understates the entropy of what is loosely bound.", "°C": [200, 300, 400], "forward": {"rev-vdW-DF2_zero_point_change_to_the_top_eV": -0.01, "rev-vdW-DF2_prefactor_over_the_top_at_300_°C_per_s": "1.6e+14", "log10_rate_constant_per_s": {"rev-vdW-DF2": [3.8, 5.7, 7.0], "r²SCAN+rVV10": [4.0, 5.8, 7.1], "optB88-vdW": [4.0, 5.8, 7.1], "RPBE": [7.7, 8.9, 9.8], "range": [3.9, 3.2, 2.8], "range_without_RPBE": [0.2, 0.1, 0.1]}}, "backward": {"rev-vdW-DF2_zero_point_change_to_the_top_eV": 0.0, "rev-vdW-DF2_prefactor_over_the_top_at_300_°C_per_s": "1.2e+12", "log10_rate_constant_per_s": {"rev-vdW-DF2": [10.8, 11.0, 11.2], "r²SCAN+rVV10": [10.3, 10.6, 10.8], "optB88-vdW": [11.3, 11.4, 11.5], "RPBE": [10.0, 10.4, 10.6], "range": [1.3, 1.0, 0.9], "range_without_RPBE": [1.0, 0.8, 0.7]}}}, "in_rev-vdW-DF2": {"apart": {"SiClOC(CH3)(CHC(CH3)(O))*": "C to 1 Ru (×2); O to 1 Si; Si to 2 Ru and 1 Si", "SiOC(CH3)(CHC(CH3)(O))*": "O to 1 Ru; Si to 2 Ru and 1 Si", "Cl*": "Cl to 2 Ru"}, "along_the_path": {"before": {"eV_against_the_top_on_the_structures_mesh": -0.63, "parting_Si15–Cl16_Å": 2.12, "bonded": "O to 1 Ru; Si to 2 Ru and 1 Si"}, "top": {"eV_against_the_top_on_the_structures_mesh": 0.0, "parting_Si15–Cl16_Å": 2.89, "bonded": "O to 1 Ru; Si to 2 Ru and 1 Si; Cl to 1 Ru"}, "after": {"eV_against_the_top_on_the_structures_mesh": -0.08, "parting_Si15–Cl16_Å": 4.13, "bonded": "O to 1 Ru; Si to 2 Ru and 2 Si; Cl to 1 Ru"}}, "at_the_top": {"bonds_to_the_slab_Å": {"O6–Ru(s)": [2.2], "Si15–Ru(s)": [2.3, 2.36], "Si15–Si(s)": [2.65], "Cl16–Ru(s)": [2.62]}, "own_bonds_Å": {"C1–C5": 1.5, "C5–O6": 1.26, "C5–C7": 1.45, "C7–C9": 1.36, "C9–C10": 1.49, "C9–O14": 1.37, "O14–Si15": 1.7}, "bader_charge_e": -0.08, "bader_charges_e": {"C1": 0.0, "C5": 0.85, "O6": -1.1, "C7": -0.05, "C9": 0.53, "C10": 0.03, "O14": -1.34, "Si15": 1.27, "Cl16": -0.56}, "work_function_eV": {"clean": 5.14, "with_it": 4.1}, "d_band_centre_of_the_bonded_atoms_when_clean_eV": -1.33, "largest_move_of_a_slab_atom_Å": 0.23, "wavenumbers_cm-1": "70i 43 57 69 80 89 125 137 151 172 196 198 209 227 254 276 360 413 504 522 547 603 715 794 839 905 993 995 1002 1013 1151 1276 1319 1335 1361 1405 1413 1420 1437 1516 1570 2927 2936 2990 3013 3040 3057 3088", "structure_Å": "C1 0.00 0.00 4.22; H2 -0.29 -1.03 3.94; H3 1.09 0.01 4.32; H4 -0.48 0.26 5.17; C5 -0.38 0.92 3.09; O6 0.47 1.03 2.16; C7 -1.60 1.69 3.05; H8 -1.52 2.61 2.47; C9 -2.84 1.39 3.55; C10 -3.30 0.15 4.22; H11 -2.49 -0.55 4.46; H12 -3.84 0.41 5.14; H13 -4.01 -0.36 3.56; O14 -3.86 2.27 3.32; Si15 -4.30 2.63 1.72; Cl16 -6.97 3.59 2.32; Ru(s) 0.29 1.37 0.00; Si(s) -5.66 3.87 -0.18; Ru(s) -4.77 1.31 -0.10; Ru(s) -3.17 3.72 -0.03; Ru(s) -8.10 3.77 -0.03"}}, "run_times": ["a search for a fragment's poses with the learned potential PET-MAD (80 atoms): 270 s on 16 vCPUs (AMD EPYC).", "a search for a step's saddles with the learned potential PET-MAD (80 atoms): 440 s on 16 vCPUs (Intel Xeon).", "rev-vdW-DF2 search for a saddle and its ends in our DFT code, with the learned potential PET-MAD choosing the steps, 2 runs (80 atoms): 511 to 701 s each on 16 vCPUs (AMD EPYC, Intel Xeon).", "rev-vdW-DF2 relaxation of a slab in our DFT code (64 atoms): 22 s on 16 vCPUs (AMD EPYC).", "rev-vdW-DF2 single point on a slab in our DFT code, with a search for lower electronic states, 3 runs (64 to 80 atoms): 13 to 250 s each on 16 vCPUs (AMD EPYC).", "r²SCAN+rVV10 single point on a slab in our DFT code, with a search for lower electronic states, 2 runs (64 to 80 atoms): 79 to 136 s each on 16 vCPUs (AMD EPYC).", "optB88-vdW single point on a slab in our DFT code, with a search for lower electronic states, 2 runs (64 to 80 atoms): 22 to 41 s each on 16 vCPUs (AMD EPYC).", "RPBE single point on a slab in our DFT code, with a search for lower electronic states, 2 runs (64 to 80 atoms): 19 to 96 s each on 16 vCPUs (AMD EPYC, Intel Xeon).", "searches for saddles and their ends with a learned potential, and not DFT (80 atoms): 8 s on one shared H100.", "rev-vdW-DF2 force constants of an adsorbate by finite differences in our DFT code, 3 runs (80 atoms): 304 to 1,056 s each on 16 vCPUs (AMD EPYC, Intel Xeon)."]}